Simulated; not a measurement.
{"formula": "IrAgZn2", "space_group": "P4/mmm", "property": "relaxed structure and formation energy", "method": {"name": "r²SCAN", "program": "our DFT code", "known_error": "On alloys and other crystals with few anions or none in our tests, it missed measured formation enthalpies by 0.05 eV per atom and volumes by 1.5% on average. Its competing phases and elements may have used any of our builds. Put on one zero, their energies agreed within 0.13 meV per atom in nine of ten, but about one magnetic run in fifty ended in another state."}, "notes": ["A learned potential took the relaxation's first steps, and DFT finished it. No distortion of lower symmetry was looked for, except any that an order of spins or orbitals brings, so the crystal may be unstable against one.", "The values with spin–orbit coupling rest on a further run, with no atom moved. All the others leave it out. In our tests on six compounds, our DFT code and VASP differed by 0.01 eV per atom on average in the coupling's effect on the formation energy.", "The hull is built from a list of measured and predicted phases of these elements, in the same method. Most of those were relaxed by a learned potential and then loosely by DFT, which in a few left the potential's cell as it was.", "In our tests the cohesive energies of 22 transition metals missed by 0.4 eV per atom on average, and a compound carries its elements' errors in proportion.", "The states at the Fermi level are averaged over about 0.1 eV.", "The formation energy is relative to fcc Ir, fcc Ag and hcp Zn."], "values": {"formation_energy_eV_per_atom": -0.161, "energy_above_hull_meV_per_atom": 61, "cohesive_energy_eV_per_atom": 3.4, "band_gap_eV": 0.0, "states_at_fermi_level_per_eV_per_atom": 0.26, "unenhanced_sommerfeld_coefficient_mJ_per_K2_per_mol_of_atoms": 0.6, "density_g_per_cm3": 12.31, "volume_Å3_per_atom": 14.53, "magnetic_order": "none", "formation_energy_with_spin_orbit_eV_per_atom": -0.151, "band_gap_with_spin_orbit_eV": 0.0, "states_at_fermi_level_with_spin_orbit_per_eV_per_atom": 0.28, "dimensions_of_bonding": 3, "is_polar": false, "nearest_neighbours_Å": {"Ir–Zn": 2.59, "Ag–Zn": 2.75}, "neighbours": {"Ir": "8 Zn at 2.59 Å and 4 Ir at 2.99 Å", "Ag": "8 Zn at 2.75 Å and 4 Ag at 2.99 Å", "Zn": "4 Ir at 2.59 Å, 4 Ag at 2.75 Å and 5 Zn (1 at 2.98 and 4 at 2.99 Å)"}, "shortest_distances_of_other_pairs_Å": {"Ir–Ag": 3.25}, "lowest_mixture_of_other_formulas": [{"formula": "Ir4Zn9", "space_group": "I4/mmm", "share_of_atoms": 0.65, "formation_energy_eV_per_atom": -0.305, "structure_is_from": "our own calculations"}, {"formula": "Ag", "share_of_atoms": 0.25}, {"formula": "IrZn", "space_group": "C2/m", "share_of_atoms": 0.1, "formation_energy_eV_per_atom": -0.24, "structure_is_from": "OQMD"}], "energy_above_that_mixture_meV_per_atom": 61}, "structure": {"cell": {"a": 2.99, "c": 6.501}, "sites": [["Ir", "1a", 0, 0, 0], ["Ag", "1b", 0, 0, 0.5], ["Zn", "2h", 0.5, 0.5, 0.2289]], "relaxed_in": "r²SCAN", "before_relaxation": {"source": "a calculated one from the Alexandria database", "space_group": "P4/mmm", "cell": {"a": 3.033, "c": 6.549}, "sites": [["Ir", "1a", 0, 0, 0], ["Ag", "1b", 0, 0, 0.5], ["Zn", "2h", 0.5, 0.5, 0.2289]]}}, "notes_on_the_results": {"notes": ["Another structure of this formula, one built by analogy with a form of IrCuZn₂, in space group Fm-3m, lies 32 meV per atom above the crystal.", "No lower state came from starting with parallel spins."]}, "run_times": {"relaxation_and_ground_state": ["The learned potential PET-MAD, first guess at the structure, which DFT may not use (4 atoms): 9 s on 4 vCPUs (Intel Xeon).", "Our DFT code, r²SCAN single point, 4 runs (4 atoms): from 6 s (576 k-points, light settings) to 9 s (576 k-points, spin-polarised, light settings) on 4 vCPUs (AMD EPYC), summing to 31 s.", "Our DFT code, r²SCAN relaxation (4 atoms, 648 k-points, 6 steps): 11 s on 4 vCPUs (AMD EPYC).", "Our DFT code, r²SCAN relaxation (4 atoms, 3,388 k-points, 5 steps): 14 s on 16 vCPUs (AMD EPYC).", "Our DFT code, r²SCAN single point with band energies (4 atoms, 726 k-points, bands at 325 k-points): 9 s on 4 vCPUs (AMD EPYC).", "Our DFT code, r²SCAN single point with density of states (4 atoms, 2,744 k-points): 18 s on 4 vCPUs (AMD EPYC).", "Our DFT code, r²SCAN+SOC single point with density of states (4 atoms, 2,744 k-points): 19 s on 16 vCPUs (AMD EPYC).", "Together these used 14 vCPU-minutes."]}}